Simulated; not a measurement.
{"material": "amorphous In₇Se₆₉Te₂₄", "family": "selector and phase-change alloys", "design": {"base": "Se", "second": "Te", "second_percent": 24, "third": "In", "third_percent": 7, "fourth": null, "fourth_percent": 0}, "nominal_atomic_percent": {"In": 7.0, "Se": 69.0, "Te": 24.0}, "method": "One cell of this glass, which learned potentials quenched from the melt and DFT then relaxed. One cell's values scatter about the glass's. The melts were cooled under a load, which was chosen to bring six trial glasses near their measured densities. So fast a quench leaves more disorder than a real glass has, and the composition may really crystallise or unmix. VASP then calculated the cells in r²SCAN+rVV10 at one k-point, without spin. A cell counts as relaxed if no force is over 0.15 eV/Å. A learned potential proposes how the ions follow a strain or a field, and directions in which it slides are pinned. That can leave one cell's modulus a fifth too high. The moduli are Voigt's averages, an upper bound. Neighbours are counted within 0.4 Å of the sum of their covalent radii but not across four-membered rings, and their means are over the atoms. The mean bond length averages each kind of bond's median. The formation energy is from the elements' crystals and molecules, whose runs had their own cutoff and k-meshes, with no correction. The electrons' responses are plain r²SCAN's. The spectrum is of independent electrons on a finer mesh, with the empty bands raised by HSE06's shift. Tauc's line is fitted where α is 100,000 to 400,000 per cm. The index is at 1550 nm, from that spectrum alone. The index leaves out the defects' absorption, below the Tauc gap or under 0.25 eV in r²SCAN. A nearly gapless cell's index can be a fifth from the others'.", "check_against_measurements": {"summary": "Against measurements on chalcogenide films and glasses, this method's mean error, and its root-mean-square error in a change, were: density 3% low and 4% (32 cases, and 1 with no value); Young's modulus 14% low and 20% (32 cases); index 7% high and 11% (18 cases); dielectric constant κ 4% high and 24% (8 cases, and 2 with no value); Tauc gap 22% low and 29% (27 cases). Over amorphous materials of all sorts, they were 1% high and 2% for 50 bond lengths, and 1% high and 13% for 53 coordination numbers. Between like materials the Tauc gap did no better than predicting no change. There were too few cases to judge dielectric constant κ. No formation energy or thermal conductivity was compared.", "properties": {"density": {"bar": "met", "least_change_taken_as_resolved": "10%"}, "Young's modulus": {"bar": "missed, with an error in a change of 20%, against a bar of 13% and 44% for predicting no change", "least_change_taken_as_resolved": "22%"}, "refractive index": {"bar": "missed, with an error in a change of 11%, against a bar of 3.5% and 22% for predicting no change", "least_change_taken_as_resolved": "13%"}, "mean bond length": {"bar": "missed, with an error in a change of 2.7% among films, against a bar of 2% and 22% for predicting no change", "least_change_taken_as_resolved": "4%"}, "mean coordination number": {"bar": "missed, with an error in a change of 13% (15% among films), against a bar of 10% and 69% for predicting no change", "least_change_taken_as_resolved": "17%"}}, "failed": {"Tauc gap, between like materials": "an error in a change of 29%, against a bar of 9% and 24% for predicting no change"}}, "atoms_in_the_cell": {"In": 6, "Se": 68, "Te": 24}, "density_g_per_cm3": 4.782, "youngs_modulus_gpa": 15.11, "mean_coordination": 2.306, "mean_bond_length_angstrom": 2.549, "formation_energy_ev_per_atom": -0.007, "bulk_modulus_gpa": 12.425, "shear_modulus_gpa": 5.824, "failures": [], "structure_from_the_learned_potential": {"cubic_cell_side_angstrom": 14.589, "positions_angstrom": {"In": [[11.197, 5.657, 10.626], [7.732, 0.442, 6.546], [6.196, 13.637, 9.788], [9.571, 1.975, 10.017], [8.345, 5.432, 7.987], [10.548, 8.882, 7.75]], "Se": [[7.404, 12.432, 7.477], [6.967, 7.173, 0.774], [8.34, 2.565, 12.26], [9.87, 10.203, 0.878], [10.405, 3.893, 8.487], [9.453, 7.357, 9.536], [11.014, 9.206, 12.343], [2.214, 4.278, 2.198], [11.08, 7.239, 5.752], [12.582, 5.298, 2.763], [14.496, 3.942, 13.458], [9.774, 12.225, 9.648], [2.196, 3.558, 13.419], [5.384, 3.87, 0.172], [13.2, 1.926, 4.28], [14.124, 7.689, 0.15], [8.704, 7.028, 5.699], [2.203, 0.37, 11.381], [3.741, 12.72, 0.36], [0.185, 5.159, 5.348], [1.787, 11.795, 10.881], [2.507, 7.778, 6.635], [4.108, 6.586, 12.383], [13.789, 9.353, 10.72], [1.881, 11.116, 5.305], [5.647, 2.291, 1.872], [2.285, 5.409, 4.279], [4.777, 10.171, 11.601], [12.443, 0.159, 13.67], [2.696, 5.787, 9.008], [1.521, 9.414, 11.096], [5.415, 11.903, 6.23], [7.21, 1.361, 8.885], [11.288, 11.338, 8.017], [8.257, 10.514, 10.272], [10.423, 13.629, 13.242], [4.323, 1.012, 10.564], [6.19, 12.487, 3.369], [13.889, 13.542, 12.324], [0.498, 13.386, 2.402], [11.39, 0.158, 9.792], [3.129, 9.061, 0.018], [8.797, 10.003, 12.52], [5.634, 0.691, 5.006], [5.004, 11.137, 9.511], [10.075, 0.536, 5.524], [6.371, 4.969, 9.757], [5.504, 6.725, 4.846], [5.065, 5.915, 1.324], [13.638, 5.73, 9.516], [1.82, 7.317, 0.795], [4.307, 13.975, 6.473], [2.726, 11.733, 8.774], [6.388, 10.171, 2.944], [12.006, 11.675, 4.357], [7.692, 3.68, 5.988], [7.437, 13.268, 12.069], [10.737, 0.924, 1.846], [13.798, 3.017, 11.268], [8.588, 6.252, 2.199], [0.174, 2.871, 5.805], [11.576, 3.305, 11.942], [1.779, 8.893, 4.665], [4.837, 8.06, 6.661], [8.12, 9.202, 6.432], [0.034, 11.275, 6.822], [11.13, 6.971, 12.995], [1.923, 3.541, 8.552]], "Te": [[9.743, 13.111, 1.18], [4.107, 2.401, 8.222], [5.276, 4.214, 5.397], [9.013, 4.05, 0.984], [14.374, 11.323, 13.613], [2.468, 1.067, 13.931], [9.612, 12.458, 4.336], [13.192, 11.894, 1.508], [6.398, 12.727, 0.698], [9.0, 9.753, 3.196], [13.614, 13.469, 6.114], [5.57, 7.706, 10.693], [0.504, 0.194, 8.214], [11.807, 4.263, 0.596], [12.786, 7.828, 2.273], [1.717, 6.244, 11.271], [3.044, 1.846, 2.437], [13.612, 8.074, 8.513], [7.86, 5.033, 11.832], [14.444, 1.257, 2.116], [9.279, 2.18, 3.503], [6.651, 0.497, 13.731], [12.888, 1.796, 8.479], [3.034, 10.856, 1.891]]}}, "structure_relaxed_by_dft": {"cubic_cell_side_angstrom": 14.686, "positions_angstrom": {"In": [[11.203, 5.621, 10.759], [7.797, 0.966, 6.634], [6.495, 13.817, 9.91], [9.692, 2.011, 10.286], [8.503, 5.505, 8.053], [11.343, 8.529, 7.89]], "Se": [[7.812, 12.914, 7.664], [7.309, 7.124, 0.952], [8.166, 2.641, 12.342], [10.467, 11.181, 0.849], [10.528, 3.929, 8.681], [9.618, 7.51, 9.502], [11.09, 9.118, 12.538], [2.271, 4.387, 2.185], [11.287, 7.229, 5.621], [12.823, 5.361, 2.768], [0.103, 4.17, 13.742], [10.579, 11.714, 10.008], [2.268, 3.497, 13.17], [5.645, 3.876, 0.246], [13.311, 2.193, 4.46], [14.277, 7.941, 0.115], [8.918, 7.147, 5.549], [2.276, 0.173, 11.504], [1.744, 11.853, 14.233], [0.411, 5.273, 5.419], [1.898, 11.749, 10.68], [2.899, 7.897, 6.785], [4.449, 6.643, 12.472], [14.036, 9.28, 10.84], [1.616, 11.164, 5.416], [5.648, 2.373, 2.018], [2.476, 5.487, 4.268], [4.926, 10.382, 11.635], [12.478, 0.09, 13.395], [2.655, 5.68, 9.203], [1.675, 9.407, 11.144], [5.984, 12.052, 6.451], [7.283, 1.594, 9.091], [11.2, 11.138, 7.828], [8.462, 10.7, 10.386], [10.24, 14.129, 12.953], [4.4, 0.95, 10.734], [5.912, 12.476, 2.846], [13.62, 13.186, 12.104], [0.393, 13.65, 2.966], [11.241, 0.059, 9.539], [3.365, 8.693, 0.937], [8.981, 10.135, 12.653], [5.707, 0.724, 5.068], [5.262, 11.264, 9.523], [10.107, 0.678, 5.404], [6.399, 5.145, 9.654], [5.689, 6.848, 4.628], [5.302, 5.957, 1.349], [13.774, 5.574, 9.912], [1.698, 6.993, 0.275], [4.559, 13.937, 6.501], [2.942, 11.669, 8.657], [6.593, 10.25, 2.234], [11.718, 11.959, 4.471], [7.952, 3.877, 5.909], [7.265, 13.241, 12.355], [10.976, 0.671, 1.713], [13.799, 3.076, 11.715], [8.828, 5.969, 2.312], [0.273, 3.008, 5.943], [11.501, 3.219, 12.245], [1.755, 8.906, 4.945], [5.167, 8.317, 6.423], [8.347, 9.426, 5.76], [14.336, 11.219, 6.849], [11.033, 6.855, 13.115], [1.865, 3.439, 8.927]], "Te": [[9.383, 13.461, 0.696], [3.907, 2.109, 8.415], [5.478, 4.474, 5.492], [9.281, 4.066, 0.65], [13.992, 11.212, 13.66], [2.36, 1.019, 13.952], [9.373, 12.977, 4.325], [12.999, 12.291, 2.18], [4.678, 13.345, 0.813], [8.957, 10.144, 3.222], [13.851, 13.652, 6.479], [5.621, 7.944, 10.678], [0.42, 0.058, 8.725], [12.12, 4.197, 0.639], [13.025, 7.901, 2.354], [2.025, 6.274, 11.603], [3.036, 1.949, 2.445], [14.026, 7.824, 8.692], [7.884, 5.104, 11.749], [14.485, 1.367, 2.33], [9.462, 2.139, 3.102], [6.383, 0.303, 14.044], [12.996, 1.818, 8.864], [2.029, 10.618, 1.756]]}}, "run_times": ["melt and quench on a learned NEP in LAMMPS, and an anneal on PET-MAD-S 1.6, 6 runs (98 to 102 atoms): 703 to 1,105 s each on 4 vCPUs (AMD EPYC, Intel Xeon).", "r²SCAN+rVV10 relaxation in VASP, 6 runs (98 to 102 atoms): 719 to 2,660 s each on 16 vCPUs (AMD EPYC).", "r²SCAN response to a field in VASP, 3 runs (98 to 102 atoms): 1,786 to 3,384 s each on 16 vCPUs (AMD EPYC, Intel Xeon).", "r²SCAN+rVV10 force constants in VASP, with no result: 274 s on 16 vCPUs (AMD EPYC).", "r²SCAN+rVV10 elastic constants in VASP, with no result: 351 s on 16 vCPUs (Intel Xeon).", "HSE06 levels in VASP, 4 runs (98 to 102 atoms): 191 to 320 s each on 16 vCPUs (AMD EPYC).", "r²SCAN optical spectrum in VASP, 4 runs (98 to 102 atoms): 706 to 801 s each on 16 vCPUs (AMD EPYC).", "r²SCAN+rVV10 force constants in VASP, 2 runs (98 to 102 atoms): 765 to 908 s each on 16 vCPUs (AMD EPYC).", "r²SCAN+rVV10 elastic constants in VASP, 4 runs (98 to 102 atoms): 656 to 1,318 s each on 16 vCPUs (AMD EPYC, Intel Xeon).", "r²SCAN response to a field in VASP, with no result: 7,301 s on 16 vCPUs (AMD EPYC)."]}